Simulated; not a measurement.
{"formula": "TlNpF5", "space_group": "Immm", "property": "relaxed structure and formation energy", "method": {"name": "r²SCAN+U (U = 1 eV on Np)", "program": "dft", "known_error": "On 18 oxides and halides of Np and Pu in our tests, each left out of the fit of its elements' energies, it missed measured formation enthalpies by 0.04 eV per atom on average, but, partly against estimated enthalpies, it put some halides 0.05 to 0.27 too low."}, "notes": ["A learned potential took the relaxation's first steps, and DFT finished it. No distortion of lower symmetry was looked for, except any that an order of spins or orbitals brings, so the crystal may be unstable against one.", "The values with spin–orbit coupling rest on a further run, with no atom moved and the spins started along c. All the others leave it out.", "The hull is built from a list of measured and predicted phases of these elements, in the same method. Most of those were relaxed by a learned potential and then loosely by DFT, which in a few left the potential's cell as it was.", "The energies of the metals with a U, and of O₂, F₂ and Cl₂, each have a shift that is fitted to measured formation enthalpies.", "In our tests on halides, partly against estimated enthalpies, the method favoured trivalent Np too much, by up to 0.25 eV per atom, which bears on the energy above the hull.", "A label such as F1 counts that element's sites, in the structure's order.", "The formation energy is relative to hcp Tl, Np's fitted energy and F₂'s fitted energy.", "The moments on neptunium are the spins alone, without the orbital moment, which opposes the spin and is usually as large or larger. The real moments on neptunium, and their order, may be quite different, or they may vanish.", "Neptunium has no stable isotope, so this crystal is radioactive.", "Its gap is called direct or indirect in the zone of the magnetic cell, which is twice as large as the crystal's primitive cell and folds its bands.", "The formation energy isn't corrected for spin–orbit coupling.", "In our tests on NpO₂ and PuO₂, the gap in r²SCAN+U was 0.9 to 1.4 eV too narrow (against the measured gaps in McCleskey et al., J. Appl. Phys. 113, 013515, 2013).", "With spin–orbit coupling a gap in r²SCAN+U is usually too narrow, so it needn't be nearer the real one than the gap without.", "r²SCAN+U can choose the wrong magnetic order, or give one to a crystal that really has none."], "caution": "Some of these results are doubtful; see the notes after them.", "structure": {"cell": {"a": 4.545, "b": 7.777, "c": 9.645}, "sites": [["Tl", "2a", 0, 0, 0], ["Np", "2c", 0.5, 0.5, 0], ["F", "2d", 0.5, 0, 0.5], ["F", "4h", 0, 0.2763, 0.5], ["F", "4i", 0, 0, 0.2806]], "relaxed_in": "r²SCAN+U (U = 1 eV on Np)", "before_relaxation": {"source": "a calculated one from the Alexandria database", "space_group": "Immm", "cell": {"a": 4.559, "b": 7.894, "c": 9.706}, "sites": [["Tl", "2a", 0, 0, 0], ["Np", "2c", 0.5, 0.5, 0], ["F", "2d", 0.5, 0, 0.5], ["F", "4h", 0, 0.2721, 0.5], ["F", "4i", 0, 0, 0.2825]]}}, "values": {"formation_energy_eV_per_atom": -3.324, "energy_above_hull_meV_per_atom": 107, "band_gap_eV": 2.78, "gap_is_direct": false, "least_direct_gap_eV": 2.8, "density_g_per_cm3": 5.23, "volume_Å3_per_atom": 24.35, "magnetic_order": "antiferromagnetic", "kind_of_order_is_decided_in_this_method": true, "net_moment_μB_per_formula_unit": 0.0, "band_gap_with_spin_orbit_eV": 2.56, "dimensions_of_bonding": 3, "is_polar": false, "nearest_neighbours_Å": {"Np–F": 2.12, "Tl–F": 2.71}, "neighbours": {"Tl": "6 F (2 at 2.71 and 4 at 2.86 Å) [TlF₆ octahedron, angles 75 to 105°]", "Np": "6 F (2 at 2.12, 2 at 2.15 and 2 at 2.27 Å) [NpF₆ octahedron]", "F1": "2 Np at 2.27 Å (180° apart)", "F2": "1 Np at 2.15 Å and 2 Tl at 2.86 Å", "F3": "1 Np at 2.12 Å and 1 Tl at 2.71 Å"}, "lowest_mixture_of_other_formulas": [{"formula": "Tl2NpF6", "space_group": "Cmcm", "share_of_atoms": 0.514, "formation_energy_eV_per_atom": -3.09, "structure_is_from": "the Materials Project"}, {"formula": "TlNp3F13", "space_group": "Pmc2_1", "share_of_atoms": 0.486, "formation_energy_eV_per_atom": -3.753, "structure_is_by_analogy": true}], "energy_above_that_mixture_meV_per_atom": 88}, "notes_on_the_results": {"notes": ["Through its 6 F, Tl shares edges with 2 Tl, and corners with 6 Np. Through its 6 F, Np shares corners with 6 Tl and 2 Np (Np–F–Np 180°).", "The crystal lies 107 meV per atom above another structure of this formula, one built by analogy with a form of TlThF₅, in space group P2_1/c. That structure has a formation energy of −3.431 eV per atom and 15.7 Å³ per atom, and is listed with 28 atoms in its primitive cell. On its own mesh of k-points, that structure's gap is 2.4 eV in r²SCAN+U (a full calculation may find another magnetic order, and a gap that differs by about 1 eV).", "The relaxed crystal is itself among the listed phases, one from Alexandria.", "Occupations of the f shells' natural orbitals, out of 1 for each spin, with U = 1 eV on Np: Np, majority 1.00 × 3, 0.15, 0.13, 0.08, 0.00 and minority 0.11, 0.10, 0.06, 0.04, 0.03 × 2, 0.00. These 5f orbitals are found without spin–orbit coupling, which would mix them, so the real states are combinations of them.", "The electrons with a U may settle in several states, and this is the lowest that a search found in this cell."]}, "run_times": {"relaxation_and_ground_state": ["The learned potential PET-OMat, first guess at the structure, which DFT may not use (7 atoms): 8 s on 4 vCPUs (Intel Xeon).", "r²SCAN+U single point, 11 runs: from 7 s (7 atoms, 45 k-points, spin-polarised, light settings) to 12 s (14 atoms, 32 k-points, spin-polarised, light settings) on 4 vCPUs (AMD EPYC), summing to 1.7 min.", "r²SCAN+U search for the lowest filling of the orbitals, 2 runs (spin-polarised, light settings): 9 s (14 atoms, 9 k-points) and 35 s (7 atoms, 24 k-points) on 4 vCPUs (AMD EPYC).", "r²SCAN+U relaxation (7 atoms, 72 k-points, spin-polarised, 9 steps): 49 s on 4 vCPUs (AMD EPYC).", "r²SCAN+U relaxation, 2 runs (spin-polarised, 2 steps): 14 s (7 atoms, 256 k-points) and 21 s (14 atoms, 128 k-points) on 16 vCPUs (AMD EPYC).", "r²SCAN+U single point with band energies, 2 runs (14 atoms, 128 k-points, spin-polarised): 14 s (bands at 49 k-points) and 15 s (bands at 88 k-points) on 16 vCPUs (AMD EPYC).", "r²SCAN+U single point with band energies (14 atoms, 3×3×3 k-mesh, bands at 11 k-points, spin-polarised): 26 s on 4 vCPUs (AMD EPYC).", "r²SCAN+U+SOC single point with band energies, 2 runs (14 atoms, 3×3×3 k-mesh): 69 s (bands at 11 k-points) and 9.7 min (with a search for the band edges over many further k-points) on 16 vCPUs.", "Together these used 3.4 vCPU-hours."]}}